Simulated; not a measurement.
{"material": "amorphous SiO₂/largely crystalline HfO₂ with an oxide layer of 75% Nb and 25% Mo", "family": "dipole layers between amorphous silica and largely crystalline hafnia", "design": {"dopant": "Mo", "codopant": "Nb", "share": 75}, "added_cations_1e14_per_cm2": {"Mo": 1.81, "Nb": 5.44}, "method": "Learned potentials made this structure. NEP89 quenched the two films, and PET-MAD relaxed them, and then, with every mass set to 25 u, melted the middle of the stack at 5000 K, held it at 3200 K for 4.5 ps, cooled it to 1400 K in 9 ps and then to 100 K, and relaxed it. r²SCAN at 500 eV (PAW, Γ point, dipole correction) then relaxed it for up to 12 steps, towards 0.12 eV/Å. Atoms tagged 0 stayed where the potentials put them, and those tagged 2 moved as one body. The undoped stacks' and crystalline oxides' values were calculated beforehand in the DFT code, with the same PAW files. A threshold shift is the vacuum step of a blank, which is the same stack with a layer of HfO₂, less this stack's.", "check_against_measurements": "This method missed its check: for six elements, differences between mean shifts were 0.32 V off, where 0.25 was allowed and predicting no change gives 0.44. That supports a large change's direction, and not its size. The other quantities are unchecked. No measured shift was compared for Mo. No measured shift was compared for Nb.", "limits": "There is no silicon channel, gate metal or fixed charge, and the layer was put at the interface by hand. The potentials have no explicit long-range electrostatics. PET-MAD's energies favour large dipoles more than r²SCAN's do, so it probably exaggerates differences between layers. The slab's free faces can set its gap. The melt's height is fixed by an assumed volume for each oxide, which the added thickness mostly repeats.", "note": "This is one small glass. Its step scatters from glass to glass by 0.6 to 1.2 V, depending on the layer, so only the mean of many is a prediction. A state's shares are as the DFT code divides it among the atoms, and another division would give other shares.", "zero_of_the_shifts": "The blank only adds HfO₂ to HfO₂, which should shift nothing, yet its vacuum step lies 0.26 ± 0.05 V from that of the stack with no layer, for an unknown cause. So the zero of these shifts is unsure by about that much, and those from the blank were mostly more negative than the measured ones. This layer's mean shift is negative from the blank and positive from the stack with no layer, so the calculation doesn't show which way it moves a threshold.", "threshold_shift_of_all_cells_V": {"mean": -0.178, "standard_error": 0.065, "cells": 124, "mean_from_the_stack_with_no_layer": 0.084}, "r2SCAN": {"vacuum_step_hafnia_less_silica_eV": -2.172, "slab_gap_eV": 3.2, "highest_filled_state_shares": {"O": 0.97, "Si": 0.0, "Hf": 0.0, "Mo": 0.02, "Nb": 0.0}, "lowest_empty_state_shares": {"O": 0.34, "Si": 0.0, "Hf": 0.02, "Mo": 0.32, "Nb": 0.33}, "threshold_shift_V": 1.196, "largest_force_left_eV_per_angstrom": 0.089, "dopants": {"Mo": {"effective_coordination_number": 3.57, "oxygen_bond_angstrom": 1.752, "share_of_its_oxygens_on_Si": 0.0, "share_of_its_oxygens_on_Hf": 0.38}, "Nb": {"effective_coordination_number": 4.41, "oxygen_bond_angstrom": 1.913, "share_of_its_oxygens_on_Si": 0.08, "share_of_its_oxygens_on_Hf": 0.54}}, "Si_O_Si_bridges": 47, "oxygens_on_one_Si": 2, "O_O_bonds": 0}, "structure_from_the_learned_potentials": {"cell_angstrom": [10.5, 10.5, 30.0], "elements": "O O O O O O Si O Si Si Si O O O O O Si Si Si O O O O O O Si Si Si O O O Si O O O O Si O O O O Si O O O O Si Si O O Si Si O O Si O O O O O Si Si Si Si O O O Si O O O Si O O Hf O O Hf O Hf O O O Hf O Hf O O O O Hf O Hf Hf Hf Hf O O O O O O Hf O O O Hf O Hf O O O O Hf O O Hf Hf O O O Hf O O Hf O Hf O O O Hf Hf O O O Hf Hf O O O O Hf O O O O Mo O O O O O O O O Nb O O Mo O O Nb O O Nb O O Nb O O Nb Nb O", "tags": "10111001101101000101001001100010000101111001000010001111001111100101010121112212222122111221211121121122211112112222121221122112211122122111222111111111111111111111111111111", "positions_angstrom": [[7.748, 2.648, 9.67], [5.072, 6.774, 6.399], [4.133, 3.812, 10.255], [7.986, 4.449, 11.611], [5.443, 3.025, 15.907], [7.881, 7.636, 6.061], [1.552, 8.604, 6.404], [5.84, 8.348, 10.651], [4.314, 5.324, 9.675], [4.148, 9.952, 6.236], [8.348, 0.22, 11.565], [5.864, 5.782, 9.593], [2.979, 3.093, 6.306], [3.641, 2.01, 12.276], [3.766, 5.393, 8.128], [9.77, 1.144, 8.493], [4.413, 2.364, 6.537], [5.845, 9.084, 12.093], [8.202, 1.289, 8.897], [2.031, 10.439, 15.883], [1.189, 4.68, 7.888], [5.832, 3.13, 6.229], [8.645, 6.253, 16.167], [2.469, 7.542, 7.268], [9.342, 5.638, 5.34], [0.886, 6.649, 11.491], [3.432, 0.491, 11.774], [9.357, 4.074, 5.787], [6.7, 7.83, 8.253], [0.802, 9.751, 7.267], [1.102, 6.507, 9.866], [0.252, 5.694, 8.749], [4.373, 0.968, 5.689], [9.897, 6.681, 7.748], [2.63, 5.498, 5.805], [8.008, 6.883, 10.374], [3.447, 0.871, 8.69], [8.454, 1.792, 11.978], [0.698, 9.837, 9.83], [6.041, 2.761, 11.744], [9.894, 6.221, 11.91], [7.42, 2.819, 6.509], [1.883, 1.278, 8.507], [4.246, 4.504, 12.754], [0.444, 3.66, 5.699], [4.423, 2.023, 8.126], [1.805, 4.212, 6.431], [0.62, 0.262, 8.507], [7.094, 10.073, 12.305], [3.784, 10.035, 7.829], [9.432, 7.019, 6.208], [6.34, 7.835, 6.675], [4.454, 9.886, 12.388], [9.646, 4.898, 9.638], [6.578, 7.232, 9.736], [3.766, 6.31, 10.871], [8.34, 2.939, 5.101], [7.462, 1.465, 7.442], [3.768, 6.898, 13.632], [3.781, 0.507, 10.201], [4.514, 3.259, 11.758], [8.843, 5.59, 10.871], [3.441, 5.877, 12.434], [3.541, 6.37, 6.854], [8.438, 3.956, 7.185], [7.966, 0.082, 9.954], [2.795, 9.296, 5.531], [7.561, 2.939, 11.257], [5.598, 9.187, 6.111], [9.744, 10.029, 11.958], [0.24, 7.899, 5.664], [0.733, 9.683, 11.439], [7.775, 3.049, 22.881], [8.919, 3.005, 19.295], [7.556, 10.068, 20.785], [0.772, 8.247, 17.317], [7.774, 10.05, 22.881], [3.936, 1.295, 23.378], [6.383, 4.651, 20.835], [1.271, 6.544, 24.473], [7.818, 1.297, 24.838], [10.303, 6.546, 23.079], [10.302, 3.046, 23.081], [2.319, 3.083, 20.791], [2.565, 4.795, 24.849], [1.271, 3.044, 24.474], [6.381, 8.331, 21.018], [1.092, 4.79, 21.04], [6.35, 1.3, 21.012], [7.818, 4.797, 24.836], [6.525, 3.044, 24.468], [1.14, 1.321, 20.876], [9.188, 4.795, 23.366], [7.542, 2.955, 20.781], [10.107, 4.743, 19.58], [4.911, 8.42, 19.612], [0.125, 1.295, 24.894], [8.224, 3.471, 15.667], [8.889, 8.182, 21.071], [5.379, 1.294, 24.899], [3.676, 4.904, 20.957], [7.355, 1.05, 16.909], [1.271, 10.044, 24.474], [0.124, 4.796, 24.895], [2.525, 6.548, 22.892], [3.529, 5.161, 17.903], [10.05, 8.316, 19.282], [8.928, 10.141, 19.343], [10.184, 1.282, 19.42], [10.301, 10.044, 23.082], [5.713, 8.308, 17.603], [6.152, 2.797, 18.949], [5.049, 10.045, 23.086], [6.525, 6.544, 24.467], [2.566, 1.298, 24.85], [5.378, 8.294, 24.899], [2.142, 9.985, 20.776], [9.188, 1.295, 23.366], [3.625, 10.054, 19.45], [2.523, 3.049, 22.891], [7.776, 6.548, 22.881], [5.049, 4.6, 19.217], [6.673, 4.848, 17.676], [2.566, 8.297, 24.848], [3.938, 8.294, 23.376], [3.628, 8.233, 21.294], [2.203, 6.577, 20.754], [5.378, 4.794, 24.899], [7.817, 8.296, 24.835], [10.442, 1.215, 17.406], [7.446, 6.482, 20.817], [4.812, 1.25, 19.588], [0.124, 8.293, 24.896], [5.049, 3.044, 23.086], [8.343, 8.215, 17.802], [6.525, 10.043, 24.468], [9.189, 8.294, 23.365], [3.61, 2.949, 19.167], [3.642, 1.394, 21.266], [0.797, 6.401, 19.099], [5.05, 6.544, 23.084], [3.936, 4.794, 23.377], [2.523, 10.051, 22.892], [8.891, 4.796, 21.256], [6.15, 6.669, 15.732], [3.198, 7.337, 19.045], [9.507, 4.737, 15.836], [6.046, 7.974, 13.25], [0.846, 9.982, 19.11], [1.149, 8.19, 11.862], [1.06, 3.162, 19.114], [5.936, 6.57, 19.275], [1.029, 8.253, 20.898], [8.907, 1.302, 21.247], [10.402, 4.274, 17.368], [2.061, 3.901, 17.46], [10.378, 4.761, 14.409], [1.663, 5.573, 16.366], [0.549, 10.147, 16.631], [3.438, 7.794, 16.137], [1.883, 0.136, 12.058], [2.292, 7.026, 17.314], [1.839, 5.687, 12.365], [6.168, 10.136, 19.176], [7.148, 6.859, 17.505], [4.68, 0.844, 17.467], [8.613, 6.22, 19.152], [5.021, 7.764, 14.83], [5.498, 9.588, 15.316], [2.453, 2.761, 16.282], [6.01, 10.247, 17.019], [6.798, 2.974, 16.923], [9.92, 9.831, 15.416]]}, "structure_after_r2SCAN": {"cell_angstrom": [10.5, 10.5, 30.0], "elements": "O O O O O O Si O Si Si Si O O O O O Si Si Si O O O O O O Si Si Si O O O Si O O O O Si O O O O Si O O O O Si Si O O Si Si O O Si O O O O O Si Si Si Si O O O Si O O O Si O O Hf O O Hf O Hf O O O Hf O Hf O O O O Hf O Hf Hf Hf Hf O O O O O O Hf O O O Hf O Hf O O O O Hf O O Hf Hf O O O Hf O O Hf O Hf O O O Hf Hf O O O Hf Hf O O O O Hf O O O O Mo O O O O O O O O Nb O O Mo O O Nb O O Nb O O Nb O O Nb Nb O", "tags": "10111001101101000101001001100010000101111001000010001111001111100101010121112212222122111221211121121122211112112222121221122112211122122111222111111111111111111111111111111", "positions_angstrom": [[7.75, 2.639, 9.678], [5.072, 6.774, 6.399], [4.119, 3.792, 10.251], [7.982, 4.43, 11.608], [5.195, 2.731, 15.952], [7.881, 7.636, 6.061], [1.552, 8.604, 6.404], [5.844, 8.292, 10.686], [4.312, 5.3, 9.664], [4.148, 9.952, 6.236], [8.343, 0.192, 11.571], [5.858, 5.763, 9.597], [2.979, 3.093, 6.306], [3.644, 1.986, 12.289], [3.766, 5.393, 8.128], [9.77, 1.144, 8.493], [4.413, 2.364, 6.537], [5.849, 9.022, 12.132], [8.202, 1.289, 8.897], [1.894, 10.153, 15.933], [1.189, 4.68, 7.888], [5.832, 3.13, 6.229], [8.423, 5.972, 16.206], [2.469, 7.542, 7.268], [9.342, 5.638, 5.34], [0.85, 6.639, 11.482], [3.451, 0.469, 11.77], [9.357, 4.074, 5.787], [6.7, 7.83, 8.253], [0.802, 9.751, 7.267], [1.08, 6.525, 9.861], [0.252, 5.694, 8.749], [4.373, 0.968, 5.689], [9.897, 6.681, 7.748], [2.63, 5.498, 5.805], [8.015, 6.856, 10.344], [3.447, 0.871, 8.69], [8.41, 1.762, 12.0], [0.708, 9.831, 9.827], [6.026, 2.761, 11.744], [9.863, 6.216, 11.912], [7.42, 2.819, 6.509], [1.883, 1.278, 8.507], [4.216, 4.49, 12.746], [0.444, 3.66, 5.699], [4.423, 2.023, 8.126], [1.805, 4.212, 6.431], [0.62, 0.262, 8.507], [7.13, 9.978, 12.326], [3.784, 10.035, 7.829], [9.432, 7.019, 6.208], [6.34, 7.835, 6.675], [4.479, 9.87, 12.382], [9.662, 4.878, 9.641], [6.579, 7.21, 9.73], [3.735, 6.286, 10.842], [8.34, 2.939, 5.101], [7.462, 1.465, 7.442], [3.644, 6.894, 13.556], [3.796, 0.509, 10.198], [4.497, 3.24, 11.753], [8.839, 5.567, 10.86], [3.381, 5.829, 12.379], [3.541, 6.37, 6.854], [8.438, 3.956, 7.185], [7.96, 0.082, 9.96], [2.795, 9.296, 5.531], [7.548, 2.922, 11.262], [5.598, 9.187, 6.111], [9.761, 10.039, 11.953], [0.24, 7.899, 5.664], [0.744, 9.668, 11.432], [7.509, 2.752, 22.918], [8.661, 2.703, 19.316], [7.31, 9.781, 20.814], [0.584, 7.99, 17.334], [7.508, 9.754, 22.918], [3.67, 0.999, 23.415], [6.12, 4.362, 20.869], [1.005, 6.248, 24.51], [7.552, 1.001, 24.875], [10.037, 6.25, 23.116], [10.036, 2.75, 23.118], [2.051, 2.799, 20.826], [2.3, 4.498, 24.886], [1.005, 2.748, 24.511], [6.134, 8.048, 21.053], [0.831, 4.498, 21.07], [6.095, 1.015, 21.056], [7.552, 4.5, 24.873], [6.26, 2.747, 24.505], [0.886, 1.035, 20.912], [8.922, 4.499, 23.403], [7.288, 2.669, 20.81], [9.842, 4.454, 19.601], [4.664, 8.137, 19.65], [-0.141, 0.998, 24.931], [7.976, 3.223, 15.69], [8.644, 7.872, 21.093], [5.113, 0.997, 24.936], [3.415, 4.619, 21.006], [7.112, 0.794, 16.994], [1.006, 9.747, 24.511], [-0.142, 4.499, 24.932], [2.259, 6.252, 22.929], [3.266, 4.915, 17.956], [9.859, 8.041, 19.345], [8.688, 9.845, 19.378], [9.944, 0.985, 19.434], [10.035, 9.748, 23.12], [5.482, 8.045, 17.635], [5.898, 2.526, 18.993], [4.783, 9.748, 23.123], [6.259, 6.247, 24.504], [2.3, 1.002, 24.887], [5.112, 7.997, 24.936], [1.902, 9.698, 20.828], [8.922, 0.999, 23.403], [3.385, 9.776, 19.51], [2.257, 2.753, 22.928], [7.51, 6.252, 22.918], [4.802, 4.332, 19.247], [6.365, 4.582, 17.695], [2.3, 8.001, 24.885], [3.672, 7.998, 23.413], [3.38, 7.933, 21.331], [1.954, 6.279, 20.783], [5.112, 4.498, 24.936], [7.552, 8.0, 24.872], [10.243, 0.876, 17.435], [7.188, 6.19, 20.843], [4.56, 0.979, 19.636], [-0.142, 7.997, 24.933], [4.783, 2.748, 23.123], [8.128, 7.889, 17.877], [6.259, 9.747, 24.505], [8.923, 7.998, 23.402], [3.338, 2.681, 19.195], [3.383, 1.115, 21.306], [0.525, 6.128, 19.14], [4.784, 6.247, 23.121], [3.67, 4.498, 23.414], [2.257, 9.754, 22.929], [8.636, 4.49, 21.292], [5.986, 6.454, 15.721], [2.94, 7.077, 19.076], [9.282, 4.465, 15.85], [5.989, 7.912, 13.308], [0.619, 9.679, 19.193], [1.134, 8.17, 11.872], [0.789, 2.858, 19.157], [5.675, 6.293, 19.315], [0.786, 7.956, 20.966], [8.65, 1.01, 21.277], [10.16, 3.989, 17.399], [1.809, 3.606, 17.516], [10.13, 4.511, 14.412], [1.43, 5.268, 16.396], [0.381, 9.842, 16.606], [3.263, 7.457, 16.145], [1.907, 0.102, 12.053], [2.106, 6.724, 17.316], [1.787, 5.621, 12.312], [5.919, 9.861, 19.222], [6.906, 6.585, 17.528], [4.414, 0.574, 17.53], [8.305, 5.848, 19.173], [4.884, 7.596, 14.821], [5.24, 9.407, 15.367], [2.185, 2.458, 16.345], [5.757, 10.003, 17.084], [6.557, 2.709, 16.95], [9.83, 9.584, 15.313]]}, "run_times": ["melt and quench of 2 cells with the learned potential PET-MAD, 64 runs (173 atoms): 2,499 to 8,274 s each on 4 vCPUs (AMD EPYC, Intel Xeon).", "r²SCAN relaxation, 127 runs (173 atoms): 129 to 1,338 s each on 16 vCPUs (AMD EPYC, Intel Xeon).", "HSE06 single point, 4 runs (173 atoms): 445 to 1,099 s each on 16 vCPUs (AMD EPYC, Intel Xeon)."]}